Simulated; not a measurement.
{"formula": "BaOs2F12", "space_group": "P-1", "property": "refractive index and optical absorption", "method": {"name": "r²SCAN+rVV10 by independent particles, moved to HSE06's gap, without excitons, local fields, phonons or spin–orbit coupling", "program": "dft", "known_error": "We have no test on magnets, and in our tests on 54 other crystals with direct gaps over 1.2 eV, it missed the refractive index measured below the gap by 3% on average."}, "notes": ["In a magnet one shift for all transitions is crude, and those within an ion's own shell, which colour many such crystals, are missing. Local fields would lower the index and the absorption most for light polarised perpendicular to its layers. In our tests on four layered semiconductors, that index less the one within the layers was 0.2 to 0.6 too high, so a large birefringence may be half the real one, and a small one many times too small or of the wrong sign. If p, d or f levels of Os form a band edge, spin–orbit coupling mixes them, which can brighten a weak or forbidden transition, though not one that parity forbids.", "Spin–orbit coupling, which is left out, may change the gap and this spectrum.", "The onsets share the error of HSE06's gap. In our one test on a magnet of a 4d or 5d metal HSE06's gap was about 2 eV wider than the measured one, and in 44 magnetic insulators of 3d metals it missed by 0.7 eV on average.", "The remaining notes are on the crystal's structure and ground state.", "Without a U, the gap in r²SCAN+rVV10 of a compound with moments on an open d shell can be several times too narrow.", "With spin–orbit coupling a gap in r²SCAN+rVV10 is usually too narrow, so it needn't be nearer the real one than the gap without.", "The magnetic orders were compared without spin–orbit coupling, which is strong on Os, and can change which is lowest.", "r²SCAN+rVV10 can choose the wrong magnetic order, or give one to a crystal that really has none."], "structure": {"cell": {"a": 4.885, "b": 4.893, "c": 8.871, "alpha": 101.99, "beta": 92.09, "gamma": 97.3}, "sites": [["Ba", "1a", 0, 0, 0], ["Os", "2i", 0.3971, 0.3132, 0.7238], ["F", "2i", 0.1118, 0.4643, 0.8498], ["F", "2i", 0.1689, 0.9633, 0.6983], ["F", "2i", 0.2419, 0.3976, 0.55], ["F", "2i", 0.3204, 0.8436, 0.3801], ["F", "2i", 0.38, 0.3298, 0.2227], ["F", "2i", 0.4617, 0.7792, 0.0878]], "relaxed_in": "r²SCAN+rVV10", "starting_structure": "a calculated one from the Open Quantum Materials Database"}, "values": {"refractive_index_at_long_wavelengths": 1.68, "electronic_permittivity": 2.81, "refractive_index_at_589_nm": 1.7, "refractive_index_at_589_nm_by_polarisation": {"at 47° from b": 1.68, "at 16° from a": 1.7, "at 35° from c": 1.71}, "birefringence_at_long_wavelengths": 0.026, "birefringence_at_589_nm": 0.027, "abbe_number": 38, "onset_of_direct_absorption_at_1_per_μm_eV": 3.72, "onset_above_band_gap_eV": 0.04, "onset_of_direct_absorption_at_10_per_μm_eV": 6.2, "direct_absorption_at_589_nm_per_μm": 0, "efficiency_of_an_ideal_solar_cell_0.5_μm_thick_by_direct_absorption_percent": 0.5}, "ground_state": {"method": "r²SCAN+rVV10", "program": "dft", "energy_above_hull_meV_per_atom": 0, "magnetic_order": "antiferromagnetic"}, "notes_on_the_results": {"notes": ["Every transition is moved up by 1.54 eV, which makes the least direct gap 3.69 eV, as in HSE06. That is also its band gap, to within 0.02 eV.", "The transition across r²SCAN+rVV10's least direct gap is forbidden or nearly so: its Kane energy 2|p|²/m is under 0.01 eV. No transition at that point up to 3.0 eV higher has a mean Kane energy of 1 eV.", "The polarisations' onsets lie close together: their spread, from where one reaches 1 per μm to where all do, is 0.05 eV.", "Up to 11 eV, the mean ε₂, smoothed by 0.1 eV, has peaks of 0.43 at 3.9 eV, 2.0 at 6.3 eV and 5.3 at 6.9 eV.", "The remaining notes are on the crystal's structure and ground state.", "The crystal's relaxation began in space group P1 with 15 atoms in the primitive cell, and ended within 0.03 Å of the higher symmetry of space group P-1."]}, "run_times": {"this_property": ["HSE06 single point with band energies (30 atoms, 24 k-points, bands at 4 k-points, spin-polarised): 2.1 min on 16 vCPUs (Intel Xeon).", "r²SCAN+rVV10 single point with independent-particle optics (30 atoms, 96 k-points, 245 bands, k·p interpolation between the k-points, spin-polarised): 2.9 min on 16 vCPUs (Intel Xeon).", "r²SCAN+rVV10 single point with independent-particle optics (30 atoms, 96 k-points, 1 k-point for the optics, 73 empty bands, spin-polarised): 78 s on 16 vCPUs (Intel Xeon).", "Together these used 1.7 vCPU-hours."]}}